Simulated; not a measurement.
{"formula": "C16H12MnN8", "space_group": "C2/c", "property": "relaxed structure and formation energy", "method": {"name": "r²SCAN+rVV10", "program": "dft", "known_error": "On molecular and organic crystals with hydrogen in our tests, none with a Hubbard U, it put 14 formation energies 0.1 eV per atom below their measured enthalpies, and made volumes 5% too small, on average. Its competing phases and elements may have used one too. Put on one zero, their energies agreed within 0.13 meV per atom in nine of ten, but about one magnetic run in fifty ended in another state."}, "notes": ["DFT took every step of the relaxation. No distortion of lower symmetry was looked for, except any that an order of spins or orbitals brings, so the crystal may be unstable against one.", "The hull is built from a list of measured and predicted phases of these elements, in the same method. Most of those were relaxed by a learned potential and then loosely by DFT, which in a few left the potential's cell as it was.", "In our tests the cohesive energies of 22 transition metals missed by 0.4 eV per atom on average, and a compound carries its elements' errors in proportion.", "The formation energy leaves out zero-point energy, which matters with so much hydrogen.", "An organic compound can lie far above the hull and still keep, since its bonds change only over high barriers.", "The groups are judged by their atoms' distances, and leave out bonds to metals.", "A label such as C1 counts that element's sites, in the structure's order.", "Our list of phases has no other structure of this formula, so none was compared.", "Without a U, the gap in r²SCAN+rVV10 of a compound with moments on an open d shell can be several times too narrow.", "r²SCAN+rVV10 can choose the wrong magnetic order, or give one to a crystal that really has none."], "caution": "Some of these results are doubtful; see the notes after them.", "values": {"formation_energy_eV_per_atom": 0.03, "energy_above_hull_meV_per_atom": 234, "cohesive_energy_eV_per_atom": 5.19, "band_gap_eV": 2.21, "gap_is_direct": true, "least_direct_gap_eV": 2.21, "density_g_per_cm3": 1.5, "volume_Å3_per_atom": 11.07, "magnetic_order": "antiferromagnetic", "kind_of_order_is_decided_in_this_method": true, "net_moment_μB_per_formula_unit": 0.0, "covalent_groups_of_non_metals_per_formula_unit": {"C2N3": 2, "C12H12N2": 1}, "dimensions_of_bonding": 1, "is_polar": false, "nearest_neighbours_Å": {"C–H": 1.08, "C–N": 1.17, "C–C": 1.38, "Mn–N": 2.18}, "neighbours": {"Mn": "6 N (2 at 2.18, 2 at 2.20 and 2 at 2.25 Å) [MnN₆ octahedron]", "C1 and C5": "2 N at 1.17 to 1.29 Å (173 to 174° apart)", "C2": "2 H at 1.09 and 1.10 Å (105° apart) and 2 C at 1.50 and 1.53 Å (C–C–C 115°)", "C3": "3 C (2 at 1.39 and 1 at 1.50 Å)", "C4 and C7": "1 H at 1.08 Å and 2 C at 1.38 to 1.39 Å (C–C–C 120°)", "C6 and C8": "1 H at 1.08 to 1.09 Å, 1 N at 1.34 Å and 1 C at 1.38 Å (N–C–C 123°)", "N1": "2 C at 1.29 Å (125° apart)", "N2 and N3": "1 C at 1.17 Å and 1 Mn at 2.18 to 2.20 Å (C–N–Mn 147 to 151°)", "N4": "2 C at 1.34 Å (118° apart) and 1 Mn at 2.25 Å", "H1, H2, H3, H4, H5 and H6": "1 C at 1.08 to 1.10 Å"}, "lowest_mixture_of_other_formulas": [{"formula": "C", "share_of_atoms": 0.372}, {"formula": "C3H6N6", "space_group": "P2_1/c", "share_of_atoms": 0.304, "formation_energy_eV_per_atom": -0.23}, {"formula": "NH3", "space_group": "P2_13", "share_of_atoms": 0.27, "formation_energy_eV_per_atom": -0.365, "structure_is_from": "the Materials Project"}, {"formula": "MnN", "space_group": "Fm-3m", "share_of_atoms": 0.054, "formation_energy_eV_per_atom": -0.664, "structure_is_from": "the Materials Project"}], "energy_above_that_mixture_meV_per_atom": 234}, "structure": {"cell": {"a": 16.595, "b": 9.605, "c": 11.825, "beta": 119.59}, "sites": [["Mn", "4c", 0.25, 0.25, 0], ["C", "8f", 0.044, 0.1622, 0.9503], ["C", "8f", 0.0516, 0.1529, 0.2707], ["C", "8f", 0.104, 0.282, 0.3395], ["C", "8f", 0.0847, 0.3592, 0.4232], ["C", "8f", 0.1098, 0.1744, 0.6998], ["C", "8f", 0.1346, 0.4792, 0.4799], ["C", "8f", 0.1752, 0.3303, 0.3195], ["C", "8f", 0.2206, 0.4527, 0.378], ["N", "8f", 0.0407, 0.1229, 0.5971], ["N", "8f", 0.123, 0.1905, 1.0033], ["N", "8f", 0.178, 0.2119, 0.791], ["N", "8f", 0.2006, 0.4721, 0.9564], ["H", "8f", 0.0612, 0.1354, 0.187], ["H", "8f", 0.0301, 0.328, 0.4429], ["H", "8f", 0.0842, 0.0634, 0.3351], ["H", "8f", 0.1209, 0.5412, 0.5452], ["H", "8f", 0.194, 0.2749, 0.256], ["H", "8f", 0.2742, 0.5053, 0.8606]], "relaxed_in": "r²SCAN+rVV10", "before_relaxation": {"source": "a measured one from the Crystallography Open Database", "space_group": "C2/c", "cell": {"a": 16.757, "b": 9.692, "c": 13.073, "beta": 123.02}, "sites": [["Mn", "4c", 0.25, 0.25, 0], ["C", "8f", 0.0374, 0.1739, 0.9427], ["C", "8f", 0.0511, 0.1524, 0.2658], ["C", "8f", 0.1062, 0.2822, 0.3292], ["C", "8f", 0.1081, 0.3381, 0.4272], ["C", "8f", 0.1167, 0.1673, 0.7099], ["C", "8f", 0.1537, 0.461, 0.477], ["C", "8f", 0.156, 0.3522, 0.2903], ["C", "8f", 0.2008, 0.4742, 0.3454], ["N", "8f", 0.0497, 0.1371, 0.5991], ["N", "8f", 0.1158, 0.2008, 0.9896], ["N", "8f", 0.1814, 0.1851, 0.8066], ["N", "8f", 0.1988, 0.4685, 0.9367], ["H", "8f", 0.05, 0.139, 0.189], ["H", "8f", 0.075, 0.298, 0.458], ["H", "8f", 0.084, 0.075, 0.319], ["H", "8f", 0.154, 0.499, 0.539], ["H", "8f", 0.16, 0.313, 0.222], ["H", "8f", 0.237, 0.48, 0.824]]}}, "measured": ["Measured at 293 K: a = 16.757 Å, b = 9.692 Å, c = 13.073 Å and β = 123.02° (Inorganic Chemistry, 2010; COD 4317024). The relaxed volume is 7.9% smaller. In the measured cell, the relaxed fractional coordinates put the farthest atom 0.73 Å from its measured place."], "notes_on_the_results": {"notes": ["The crystal's relaxation moved far from the starting structure.", "Its volume ends 8% smaller and its cell's c ends 10% shorter than in the measured structure from which it began. The calculation leaves out thermal and zero-point expansion.", "The strongest bonds, judged by their lengths, form chains, and the shortest contact between those is N–H at 2.45 Å. Between atoms other than H it is N–N at 3.10 Å.", "Started from a learned potential's guess instead, DFT ends with 68 of the 74 atoms over 0.15 Å from the places that are given, by up to 0.49 Å for H, in a cell that is strained by up to 11%. That is 29 meV higher for all 74 atoms together, though on another k-mesh.", "The formation energy is relative to antiferromagnetic δ-Mn (lower in r²SCAN+rVV10 than its usual form), graphite, N₂ molecules and H₂ molecules.", "The band gap is direct, at the zone-boundary point k = (0.5, 0.5, 0). The valence bands are as high at the zone-boundary point k = (1, 0, −0.5), to within 0.01 eV. Here k is in the reciprocal axes of the conventional cell."]}, "run_times": {"relaxation_and_ground_state": ["The learned potential PET-OMat, first guess at the structure, which DFT may not use (74 atoms): 25 s on 4 vCPUs (Intel Xeon).", "r²SCAN+rVV10 single point, 25 runs (spin-polarised): from 13 s (74 atoms, 16 k-points, light settings) to 69 s (148 atoms, 24 k-points, light settings) on 16 vCPUs (AMD EPYC), summing to 13 min.", "r²SCAN+rVV10 relaxation, 11 runs (74 atoms, spin-polarised): from 27 s (16 k-points, 2 steps) to 2.3 min (12 k-points, 25 steps) on 16 vCPUs (AMD EPYC), summing to 12 min.", "r²SCAN+rVV10 single point with band energies, 3 runs (74 atoms, 48 k-points, spin-polarised): from 60 s (bands at 30 k-points) to 2.2 min (bands at 98 k-points) on 16 vCPUs (AMD EPYC), summing to 4.9 min.", "Together these used 8.0 vCPU-hours."]}}